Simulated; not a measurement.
{"formula": "C11H10N4O", "space_group": "Aea2", "property": "Bader charges", "method": {"name": "r²SCAN+rVV10, with Bader's analysis of the density", "program": "our DFT code", "known_error": "In our tests on over 100 crystals, our DFT code's and VASP's mean charges of an element differed by 0.01 e in the median, and by about 0.3 e at most, in perchlorates, where our DFT code's match a calculation with all the electrons."}, "notes": ["Sites are numbered by element in the order of the structure's list, and are given only where an element's atoms differ by 0.05 e or more.", "A Bader charge is not an oxidation state: in a salt it's usually smaller, and in an alloy it also counts how the atoms share the space.", "Our own script averages the atoms' charges, and gives any maximum of the density on a bond between two like atoms of a non-metal or metalloid to those atoms.", "The remaining notes are on the crystal's structure and ground state.", "In a crystal of molecules, the gap in r²SCAN+rVV10 was typically 35 to 45% narrower than by G₀W₀ in our tests."], "values": {"mean_charges_e": {"C": 0.45, "H": 0.17, "O": -1.25, "N": -1.33}, "charges_of_unlike_sites_e": {"C1": 1.99, "C2": 0.41, "C3": 0.57, "C4": -0.02, "C5": 0.54, "C6": -0.03, "H1": 0.49, "H2": 0.11, "H3": 0.1, "H4": 0.05, "H5": 0.07}, "mean_basin_volumes_Å3": {"C": 9.3, "H": 5.2, "O": 15.9, "N": 14.7}}, "structure": {"cell": {"a": 13.409, "b": 6.921, "c": 9.9}, "sites": [["C", "4a", 0, 0, 0], ["C", "8b", 0.0918, 0.1953, 0.4733], ["C", "8b", 0.0946, 0.1409, 0.6098], ["C", "8b", 0.1318, 0.066, 0.3792], ["C", "8b", 0.1698, 0.3502, 0.06], ["C", "8b", 0.1723, 0.3937, 0.9231], ["H", "8b", 0.0694, 0.3995, 0.3257], ["H", "8b", 0.0649, 0.2356, 0.6865], ["H", "8b", 0.128, 0.0994, 0.2725], ["H", "8b", 0.1992, 0.214, 0.0971], ["H", "8b", 0.204, 0.292, 0.8518], ["O", "4a", 0, 0, 0.1239], ["N", "8b", 0.0508, 0.3662, 0.4239], ["N", "8b", 0.1311, 0.4711, 0.1511]], "relaxed_in": "r²SCAN+rVV10", "starting_structure": "a measured one from the Crystallography Open Database"}, "ground_state": {"method": "r²SCAN+rVV10", "program": "our DFT code", "energy_above_hull_meV_per_atom": 190, "magnetic_order": "none"}, "run_times": {"this_property": ["Our DFT code, r²SCAN+rVV10 single point with Bader charges (52 atoms, 108 k-points): 30 s on 16 vCPUs (AMD EPYC)."]}}